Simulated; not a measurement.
{"formula": "Y5CuS4", "space_group": "C2/m", "property": "Bader charges", "method": {"name": "r²SCAN, with Bader's analysis of the density", "program": "our DFT code", "known_error": "In our tests on over 100 crystals, our DFT code's and VASP's mean charges of an element differed by 0.01 e in the median, and by about 0.3 e at most, in perchlorates, where our DFT code's match a calculation with all the electrons."}, "notes": ["Sites are numbered by element in the order of the structure's list, and are given only where an element's atoms differ by 0.05 e or more.", "A Bader charge is not an oxidation state: in a salt it's usually smaller, and in an alloy it also counts how the atoms share the space.", "Our own script averages the atoms' charges, and gives any maximum of the density on a bond between two like atoms of a non-metal or metalloid to those atoms.", "Electrons between the atoms, as in an electride, count as an atom's unless the density has a maximum there."], "structure": {"cell": {"a": 13.198, "b": 3.886, "c": 9.735, "beta": 119.97}, "sites": [["Y", "2a", 0, 0, 0], ["Y", "4i", 0.1957, 0, 0.7947], ["Y", "4i", 0.4001, 0, 0.5996], ["Cu", "2c", 0, 0, 0.5], ["S", "4i", 0.1979, 0, 0.2965], ["S", "4i", 0.3971, 0, 0.092]], "relaxed_in": "r²SCAN", "starting_structure": "a calculated one from the Alexandria database"}, "values": {"mean_charges_e": {"Y": 1.73, "Cu": -2.04, "S": -1.65}, "charges_of_unlike_sites_e": {"Y1": 1.8, "Y2": 1.73, "Y3": 1.68}, "mean_basin_volumes_Å3": {"Y": 15.6, "Cu": 29.4, "S": 27.2}}, "ground_state": {"method": "r²SCAN", "program": "our DFT code", "energy_above_hull_meV_per_atom": 18, "magnetic_order": "none"}, "run_times": {"this_property": ["Our DFT code, r²SCAN single point with Bader charges (10 atoms, 432 k-points): 12 s on 16 vCPUs (AMD EPYC)."]}}